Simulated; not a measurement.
{"formula": "YAg2Ge2", "space_group": "I4/mmm", "property": "orbital make-up of the electronic states", "method": {"name": "r²SCAN, with Löwdin's projections of the states", "program": "our DFT code", "known_error": "In our tests on 61 crystals, our DFT code and VASP agreed within 0.05 eV on a centre and 1 point on a share nine times in ten, but another choice of orbitals often changes a share by 10 to 60% of itself, and typically moves a centre by 0.1 eV, or by 0.3 for an early metal's d and 0.7 for a metal's p."}, "notes": ["Our DFT code projects the states on free atoms' orbitals, made orthogonal by Löwdin's method, and our own script averages over energy, so counts and shares are approximate.", "A shell's centre is the mean energy of the middle 80% of its filled states, over all its element's atoms, and its marks are the means around their 10% and 90% points. Its count includes its share of the bonds, so a formally empty shell has one too.", "Energies are from the Fermi level, and states are counted down to −12 eV, or −17 for Y 4d, Ge 4s and Ge 4p. A shell may have gaps between its marks, so its centre is a mean and needn't be a level. Weight in a distant band can pull a mark far out, and the centre too.", "Densities of states are of both spins, and are converged to about 5%, except beside narrow peaks and in dips. Those at the Fermi level are averaged over about 0.1 eV, so beside a steep edge they take in its tail.", "The rest of the states lies in shells that aren't named, such as most elements' outer s, or in no orbital, as between the atoms. Most metals' empty p shells aren't projected on, so their neighbours' counts and shares take in part of that weight.", "The d shell of Y is wide enough to take in part of the neighbours' states, so its weight in the filled states and at the Fermi level can be too high."], "values": {"filled_shells": {"Y 4d": {"electrons_per_atom": 2.1, "centre_eV": -2.68, "lower_mark_eV": -8.1, "upper_mark_eV": -0.5}, "Ag 4d": {"electrons_per_atom": 9.8, "centre_eV": -5.58, "lower_mark_eV": -6.6, "upper_mark_eV": -4.1}, "Ge 4s": {"electrons_per_atom": 1.4, "centre_eV": -9.38, "lower_mark_eV": -11.2, "upper_mark_eV": -3.4}, "Ge 4p": {"electrons_per_atom": 3.2, "centre_eV": -3.52, "lower_mark_eV": -7.1, "upper_mark_eV": -1.1}}, "states_at_the_fermi_level_per_eV_per_atom": 0.2, "mean_states_per_eV_per_atom_in_ranges_from_the_fermi_level": {"−1.5 to 0 eV": 0.31, "−0.3 to 0 eV": 0.21, "0 to 0.3 eV": 0.2, "0 to 1.5 eV": 0.33}, "shares_at_the_fermi_level_percent": {"Ge 4p": 40, "Y 4d": 39, "Ag 4d": 8, "Ge 4s": 4, "the rest": 8}, "states_at_the_fermi_level_per_eV_per_atom_of_its_element": {"Y 4d": 0.38, "Ag 4d": 0.042, "Ge 4s": 0.022, "Ge 4p": 0.19}}, "structure": {"cell": {"a": 4.191, "c": 11.169}, "sites": [["Y", "2a", 0, 0, 0], ["Ag", "4d", 0, 0.5, 0.25], ["Ge", "4e", 0, 0, 0.3927]], "relaxed_in": "r²SCAN", "starting_structure": "a calculated one from the Open Quantum Materials Database"}, "ground_state": {"method": "r²SCAN", "program": "our DFT code", "energy_above_hull_meV_per_atom": 40, "magnetic_order": "none"}, "notes_on_the_results": {"notes": ["Within 1.5 eV of the Fermi level the density of states, per eV and atom and averaged over about 0.1 eV, is highest (0.59) at the lower end of that range. Within 1.5 eV of the Fermi level it is lowest (0.20) at the Fermi level."]}, "run_times": {"this_property": ["Our DFT code, r²SCAN single point with density of states (5 atoms, 9×9×9 k-mesh, 17×17×17 k-mesh for the density of states): 30 s on 4 vCPUs (Intel Xeon)."]}}